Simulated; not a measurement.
{"formula": "Ca", "space_group": "Fm-3m", "property": "the elastic constants, and the bulk, shear and Young's moduli", "method": {"name": "small strains, starting from the crystal as relaxed in revPBE", "program": "our DFT code", "run_in": "revPBE", "as_run": ["Our DFT code strained the relaxed crystal, in revPBE."], "in_general": "The cell is strained slightly along each independent direction, its atoms are relaxed, and the elastic constants are read from the stresses, in the ground state's own method and magnetic order. The moduli are Hill's means for a dense polycrystal at 0 K. They say how a perfect crystal gives at first, and nothing of when it yields or breaks. Our DFT code, VASP or ABINIT gives the forces and stresses, and our own scripts fit the constants to them. Outside our DFT code they also relax the atoms, and they correct VASP's stress for its cutoff."}, "notes": ["Our DFT code strained the relaxed crystal, in revPBE."], "caution": "Some of these results are doubtful; see the notes after them.", "values": {"bulk_modulus_in_GPa": 16, "shear_modulus_in_GPa": 8, "Young's_modulus_in_GPa": 21}, "structure": {"cell": {"a": 5.601}, "sites": [["Ca", "4a", 0, 0, 0]], "relaxed_in": "revPBE", "starting_structure": "a measured one from the Crystallography Open Database"}, "notes_on_the_results": {"notes": ["Elastic constants in GPa (atoms relaxed under strains of about 2%): C₁₁ = 21.3, C₁₂ = 13.6, C₄₄ = 13.9.", "A polycrystal, by Hill's mean: bulk modulus 16.2 GPa, shear modulus 8.3 GPa, Young's modulus 21.2 GPa, Poisson's ratio 0.28. The crystal is so anisotropic that the mean is only a rough guide, since Reuss's and Voigt's bounds put the shear modulus between 6.7 and 9.8 GPa."]}, "run_times": {"this_calculation": ["Our DFT code, revPBE relaxation in a fixed cell for the elastic constants, 2 runs (1 atom, 21×21×21 k-mesh, 1 step): 4 s each on 4 vCPUs (AMD EPYC)."]}}